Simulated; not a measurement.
{"formula": "AgAlSe2", "space_group": "I-42d", "property": "relaxed structure and ground state", "method": {"name": "r²SCAN", "program": "dft", "in_general": "The crystal is relaxed with density functional theory in a plane-wave PAW code, using r²SCAN, a meta-GGA functional, with spin. DFT starts from a learned potential's guess (PET-MAD or PET-OMat) where that lies near the starting structure, and from the starting structure too where the guess goes far. A few collinear magnetic orders are tried wherever a moment survives, and the relaxation keeps the starting symmetry unless such an order lowers it. All this is at 0 K, for perfectly ordered crystals, without zero-point energy, spin–orbit coupling, a Hubbard U or long-range dispersion forces."}, "values": {"volume_Å3_per_atom": 24.61, "density_g_per_cm3": 4.94, "formation_energy_eV_per_atom": -0.741, "cohesive_energy_eV_per_atom": 3.62, "band_gap_eV": 1.79, "least_direct_gap_eV": 1.79, "magnetic_order": "none"}, "structure": {"cell": {"a": 6, "c": 10.939}, "sites": [["Ag", "4a", 0, 0, 0], ["Al", "4b", 0, 0, 0.5], ["Se", "8d", 0.2876, 0.25, 0.125]], "relaxed_in": "r²SCAN", "starting_structure": "a measured one from the Crystallography Open Database", "before_relaxation": {"space_group": "I-42d", "cell": {"a": 5.956, "c": 10.75}, "sites": [["Ag", "4a", 0, 0, 0], ["Al", "4b", 0, 0, 0.5], ["Se", "8d", 0.27, 0.25, 0.125]]}}, "measured": ["Measured at an unlisted temperature: a = 5.956 Å and c = 10.750 Å (Hahn et al., Zeitschrift für anorganische und allgemeine Chemie, 1953; COD 1509160). The relaxed volume is 3.3% larger. In the measured cell, the relaxed fractional coordinates put every atom within 0.11 Å of its measured place."], "notes_on_the_results": {"notes": ["Relaxed AgAlSe₂: space group I-42d, 8 atoms in the primitive cell, 24.61 Å³ per atom, 4.94 g/cm³", "Neighbours: Ag has 4 Se at 2.66 Å [AgSe₄ tetrahedron, angles 105 to 118°]. Al has 4 Se at 2.40 Å [AlSe₄ tetrahedron]. Se has 2 Al at 2.40 Å (116° apart) and 2 Ag at 2.66 Å.", "Formation energy: −0.741 eV per atom, from fcc Ag (space group Fm-3m), fcc Al (space group Fm-3m) and trigonal Se (space group P3_121).", "Magnetism: no moments survive from a start with parallel spins.", "Band gap (r²SCAN): 1.79 eV, direct, at Γ."]}, "run_times": {"this_calculation": ["r²SCAN single point, 2 runs (8 atoms): 7 s (200 k-points) and 8 s (75 k-points, spin-polarised) on 4 vCPUs (AMD EPYC).", "r²SCAN relaxation (8 atoms, 75 k-points, 3 steps): 5 s on 4 vCPUs (AMD EPYC).", "r²SCAN single point with band energies, 2 runs (8 atoms, 75 k-points): 4 s (bands at 3 k-points) and 8 s (bands at 49 k-points) on 4 vCPUs (AMD EPYC).", "Together these used 2.1 vCPU-minutes."]}}